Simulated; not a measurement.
{"material": "ZrZn₂ on 4H-SiC(0001)", "family": "contacts to silicon carbide", "design": {"semiconductor": "4H-SiC", "face": "(0001)", "contact": "ZrZn2"}, "name": "ZrZn₂ on 4H-SiC(0001)", "semiconductor": "4H-SiC", "semiconductor_face": "(0001)", "contact": "ZrZn2", "contact_structure": "relaxed from COD 1540924", "contact_space_group": "Fd-3m", "spin": "none, so any magnetic order is left out", "terminating_element": null, "segregated_element": null, "method": "Periodic cells of alternating semiconductor and contact, each with two interfaces and its own orientation of the contact, which takes the strain. The learned potential PET-MAD chose each cell's endings and arrangement. Our DFT code then relaxed all but the semiconductor's middle in r²SCAN (PAW, 480 eV). A barrier joins r²SCAN's Fermi level to the bulk's HSE06 band edges through the electrostatic potential in that middle, with spin–orbit coupling in the valence edge. It is the named face's, and the interface energy is the mean of that face's and the opposite one's. The interface energy is against the bulk semiconductor and the strained contact, whose strain energy is the learned potential's, at the chemical potentials given, which are in the middle of any range that is left free, and against the pure element for any added atoms. That with no reservoir has each cell at the potentials that favour it least, of those that the two crystals allow. A relaxation has settled once its forces are under 0.12 eV/Å and the next step promises under 0.03 eV, or once they are under 0.35 eV/Å and two steps have gained under 0.03 eV.", "check_against_measurements": {"summary": "This method failed its comparison with measurements on such contacts. Against 8 published barriers of cleanly laid or reacted contacts on bare 6H-SiC, it was 0.39 eV off (root mean square), and 0.18 eV too high on average. Seven more, on oxygen-covered 3C-SiC, were 0.71 eV too low. Over all 15, the difference between two contacts was 0.51 eV off, which is worse than the 0.41 eV of predicting none, and had the right sign in only 12 of 23 pairs that differ by 0.2 eV or more. Most compounds, and interface energies, are unchecked. The calculated gaps are 0.11 to 0.14 eV under the measured ones in Hara's thesis (Kyoto University). So these values are this method's, and aren't known to be a real contact's.", "properties": {}}, "notes": ["on this polar face the barrier is rough, as the potential's slope in the semiconductor's middle is followed in a straight line to the face", "every interface is clean and at 0 K; the search lets the outer 3 to 4 Å of each crystal mix, which for a reactive metal can take up most or all of the contact, as that may be only 11 Å thick", "the search is short and can miss the lowest arrangement, and the barriers have no image lowering or band bending", "the k-mesh is shifted to leave out the zone's centre, so states at a band's very edge aren't sampled; a negative barrier means that the Fermi level lies in the band, and its size is rough", "VASP supplied the band edges' small steps from the k-mesh to the true extrema, and the spin–orbit shift", "the search could add or remove outer atoms, so the element that meets the contact needn't be the one that usually ends this face"], "caution": "Some of these results are doubtful; see the notes after them.", "electron_barrier_eV": 0.87, "hole_barrier_eV": 2.27, "hse06_band_gap_eV": 3.14, "interface_energy_J_per_m2": 1.26, "interface_energy_with_no_reservoir_J_per_m2": 1.82, "values_are": "means over the cells", "cells_without_a_result": 0, "barrier_standard_error_eV": 0.27, "barrier_standard_error_is": "from the 0.27 eV by which such a contact's cells usually scatter", "chemical_potentials_against_the_elements_eV": {"Si": -0.36, "C": -0.36, "Zr": -0.5, "Zn": -0.25}, "cells": [{"contact_face": "(111)", "contact_strains_percent": [2.6, 2.6], "area_angstrom2": 24.6, "formula": "C24Si26Zn14Zr9", "electron_barrier_eV": 0.87, "hole_barrier_eV": 2.27, "interface_energy_J_per_m2": 1.26, "rough_electron_barrier_at_the_opposite_face_eV": 2.17, "k_mesh": [6, 6, 1], "largest_force_eV_per_angstrom": 0.064, "relaxation_settled": true, "thickest_mixed_layer_angstrom": 1.7, "contact_atoms": 23, "contact_atoms_over_3.6_angstrom_from_the_semiconductors": 15, "structure_from_the_learned_potential": {"lattice_angstrom": [[0.0, 5.327, 0.0], [-4.614, -2.664, 0.0], [-2.121, 1.204, 37.856]], "species": ["Zn", "Zn", "Zn", "Zr", "Zn", "Zr", "Si", "Si", "Zr", "Zn", "C", "C", "C", "Si", "Si", "Si", "C", "C", "C", "Si", "Si", "Si", "C", "C", "C", "Si", "Si", "Si", "C", "C", "C", "Si", "Si", "Si", "C", "C", "C", "Si", "Si", "Si", "C", "C", "C", "Si", "Si", "Si", "C", "C", "C", "Si", "Si", "Si", "C", "C", "C", "Si", "Si", "Si", "Zr", "Zn", "Zr", "Zn", "Zn", "Zn", "Zr", "Zn", "Zr", "Zn", "Zn", "Zn", "Zr", "Zn", "Zr"], "cartesian_positions_angstrom": [[-0.954, 1.491, -14.852], [-3.236, 2.808, -14.853], [-3.252, 0.148, -14.821], [-0.938, 4.155, -13.324], [-4.122, -1.356, -12.792], [-2.428, 1.558, -12.06], [-0.038, 2.923, -11.048], [-2.467, -1.014, -11.038], [-0.138, 0.162, -9.755], [-1.802, 2.62, -9.373], [-1.504, 4.437, -7.882], [-0.032, 1.724, -7.87], [-3.099, 1.832, -7.859], [-4.601, 0.859, -7.297], [-3.082, -1.731, -7.236], [-1.57, 0.871, -7.242], [-1.546, 0.882, -5.338], [-3.073, -1.766, -5.333], [-4.606, 0.881, -5.362], [-4.616, -0.887, -4.733], [-1.53, 4.436, -4.732], [-3.08, 1.775, -4.733], [-4.614, -0.888, -2.836], [-1.538, 4.44, -2.836], [-3.076, 1.776, -2.836], [-3.076, 0.0, -2.205], [0.0, 0.0, -2.205], [-1.538, 2.664, -2.205], [-3.076, 0.0, -0.312], [0.0, 0.0, -0.312], [-1.538, 2.664, -0.312], [-4.614, -0.888, 0.312], [-1.538, 4.44, 0.312], [-3.076, 1.776, 0.312], [-4.614, -0.888, 2.199], [-1.538, 4.44, 2.199], [-3.076, 1.776, 2.199], [-1.538, 0.888, 2.83], [-3.076, -1.776, 2.83], [-4.614, 0.888, 2.83], [-1.537, 0.892, 4.73], [-3.074, -1.775, 4.73], [-4.615, 0.89, 4.73], [-4.609, -0.887, 5.349], [-1.539, 4.446, 5.348], [-3.079, 1.774, 5.348], [-4.605, -0.888, 7.246], [-3.08, 1.771, 7.246], [-1.539, 4.448, 7.246], [-1.537, 2.665, 7.839], [-4.613, 2.665, 7.869], [-3.075, 0.001, 7.898], [-1.539, 2.664, 9.706], [-4.616, 2.664, 9.789], [-3.077, 0.001, 9.82], [-1.51, 4.401, 10.394], [-0.047, 1.77, 10.393], [-3.057, 1.821, 10.396], [-3.072, 0.002, 12.381], [-1.534, 2.666, 12.587], [-4.61, 2.664, 12.659], [-0.018, 2.665, 14.762], [-2.294, 1.362, 14.76], [-2.284, 3.982, 14.761], [-4.61, 2.672, 16.144], [-3.07, 0.007, 16.786], [-1.532, 2.671, 17.334], [-3.843, -1.328, 18.834], [-3.843, 1.348, 18.831], [-1.523, 0.01, 18.831], [-1.533, 2.675, 20.422], [-4.612, 2.667, 20.922], [-3.069, 0.014, 21.408]]}, "structure_relaxed_in_r2scan": {"lattice_angstrom": [[0.0, 5.327, 0.0], [-4.614, -2.664, 0.0], [-2.077, 1.193, 37.901]], "species": ["Zn", "Zn", "Zn", "Zr", "Zn", "Zr", "Si", "Si", "Zr", "Zn", "C", "C", "C", "Si", "Si", "Si", "C", "C", "C", "Si", "Si", "Si", "C", "C", "C", "Si", "Si", "Si", "C", "C", "C", "Si", "Si", "Si", "C", "C", "C", "Si", "Si", "Si", "C", "C", "C", "Si", "Si", "Si", "C", "C", "C", "Si", "Si", "Si", "C", "C", "C", "Si", "Si", "Si", "Zr", "Zn", "Zr", "Zn", "Zn", "Zn", "Zr", "Zn", "Zr", "Zn", "Zn", "Zn", "Zr", "Zn", "Zr"], "cartesian_positions_angstrom": [[-1.007, 1.504, -14.879], [-3.282, 2.814, -14.884], [-3.303, 0.156, -14.852], [-0.994, 4.176, -13.339], [-4.174, -1.351, -12.813], [-2.482, 1.573, -12.058], [-0.112, 2.917, -11.067], [-2.53, -1.01, -11.064], [-0.183, 0.222, -9.773], [-1.819, 2.735, -9.33], [-1.493, 4.423, -7.884], [-0.012, 1.727, -7.872], [-3.063, 1.821, -7.873], [-4.579, 0.86, -7.291], [-3.079, -1.746, -7.217], [-1.546, 0.874, -7.237], [-1.534, 0.875, -5.338], [-3.061, -1.774, -5.327], [-4.592, 0.878, -5.363], [-4.604, -0.889, -4.731], [-1.521, 4.431, -4.729], [-3.069, 1.769, -4.728], [-4.614, -0.888, -2.836], [-1.538, 4.44, -2.836], [-3.076, 1.776, -2.836], [-3.076, 0.0, -2.205], [0.0, 0.0, -2.205], [-1.538, 2.664, -2.205], [-3.076, 0.0, -0.312], [0.0, 0.0, -0.312], [-1.538, 2.664, -0.312], [-4.614, -0.888, 0.312], [-1.538, 4.44, 0.312], [-3.076, 1.776, 0.312], [-4.614, -0.888, 2.199], [-1.538, 4.44, 2.199], [-3.076, 1.776, 2.199], [-1.538, 0.888, 2.83], [-3.076, -1.776, 2.83], [-4.614, 0.888, 2.83], [-1.536, 0.89, 4.729], [-3.074, -1.779, 4.729], [-4.616, 0.888, 4.729], [-4.607, -0.888, 5.345], [-1.54, 4.444, 5.345], [-3.078, 1.771, 5.345], [-4.604, -0.888, 7.24], [-3.078, 1.769, 7.241], [-1.541, 4.448, 7.241], [-1.536, 2.664, 7.838], [-4.612, 2.664, 7.86], [-3.075, 0.001, 7.894], [-1.535, 2.664, 9.699], [-4.611, 2.664, 9.768], [-3.073, 0.001, 9.826], [-1.503, 4.4, 10.402], [-0.048, 1.768, 10.402], [-3.055, 1.825, 10.404], [-3.073, -0.005, 12.407], [-1.538, 2.672, 12.6], [-4.605, 2.673, 12.647], [-0.031, 2.672, 14.785], [-2.297, 1.37, 14.788], [-2.291, 3.974, 14.794], [-4.616, 2.675, 16.171], [-3.082, 0.003, 16.804], [-1.541, 2.672, 17.348], [-3.847, -1.328, 18.85], [-3.849, 1.348, 18.842], [-1.534, 0.011, 18.843], [-1.548, 2.665, 20.432], [-4.62, 2.662, 20.935], [-3.077, 0.02, 21.427]]}}], "notes_on_the_results": {"notes": ["in its cell the two crystals have mixed, so the interface isn't abrupt: the barrier there is that of the mixed layer found, and not of the contact's own crystal and face, and the interface energy includes the heat of that reaction, as far as this thin cell and short search let it go", "the search could add or remove atoms at the chemical potentials given, as if from a reservoir, and the interface energy includes what that gained; had the two crystals been their only source, with pure elements left over, the same cells would give 1.82 J/m², or less if those elements reacted in turn"]}, "run_times": ["structure search with the learned potential PET-MAD (73 atoms): 499 s on 16 vCPUs (AMD EPYC).", "r²SCAN relaxation in our DFT code (73 atoms): 56 s on 16 vCPUs (AMD EPYC).", "r²SCAN single point in our DFT code (73 atoms): 129 s on 16 vCPUs (AMD EPYC)."]}